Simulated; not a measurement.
{"formula": "Au14ZnSn", "space_group": "P4/mmm", "property": "Bader charges", "method": {"name": "r²SCAN, with Bader's analysis of the density", "program": "our DFT code", "known_error": "In our tests on over 100 crystals, our DFT code's and VASP's mean charges of an element differed by 0.01 e in the median, and by about 0.3 e at most, in perchlorates, where our DFT code's match a calculation with all the electrons."}, "notes": ["Sites are numbered by element in the order of the structure's list, and are given only where an element's atoms differ by 0.05 e or more.", "A Bader charge is not an oxidation state: in a salt it's usually smaller, and in an alloy it also counts how the atoms share the space.", "Our own script averages the atoms' charges, and gives any maximum of the density on a bond between two like atoms of a non-metal or metalloid to those atoms.", "Electrons between the atoms, as in an electride, count as an atom's unless the density has a maximum there.", "The values leave out spin–orbit coupling."], "values": {"mean_charges_e": {"Au": -0.12, "Zn": 0.71, "Sn": 0.91}, "charges_of_unlike_sites_e": {"Au1": -0.03, "Au2": -0.04, "Au3": -0.24, "Au4": -0.01, "Au5": -0.13}, "mean_basin_volumes_Å3": {"Au": 18.2, "Zn": 11.9, "Sn": 16.1}}, "structure": {"cell": {"a": 5.853, "c": 8.243}, "sites": [["Au", "1a", 0, 0, 0], ["Au", "1c", 0.5, 0.5, 0], ["Au", "2e", 0, 0.5, 0.5], ["Au", "2f", 0, 0.5, 0], ["Au", "8r", 0.2455, 0.2455, 0.2522], ["Zn", "1b", 0, 0, 0.5], ["Sn", "1d", 0.5, 0.5, 0.5]], "relaxed_in": "r²SCAN", "starting_structure": "a calculated one from the Alexandria database"}, "ground_state": {"method": "r²SCAN", "program": "our DFT code", "energy_above_hull_meV_per_atom": 35, "magnetic_order": "none"}, "run_times": {"this_property": ["Our DFT code, r²SCAN single point with Bader charges (16 atoms, 768 k-points): 38 s on 16 vCPUs (Intel Xeon)."]}}